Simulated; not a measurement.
{"material": "amorphous SiO₂/largely crystalline HfO₂ with an oxide layer of 75% La and 25% Lu", "family": "dipole layers between amorphous silica and largely crystalline hafnia", "design": {"dopant": "Lu", "codopant": "La", "share": 75}, "added_cations_1e14_per_cm2": {"La": 5.44, "Lu": 1.81}, "method": "Learned potentials made this structure. NEP89 quenched the two films, and PET-MAD relaxed them, and then, with every mass set to 25 u, melted the middle of the stack at 5000 K, held it at 3200 K for 4.5 ps, cooled it to 1400 K in 9 ps and then to 100 K, and relaxed it. r²SCAN at 500 eV (PAW, Γ point, dipole correction) then relaxed it for up to 12 steps, towards 0.12 eV/Å. Atoms tagged 0 stayed where the potentials put them, and those tagged 2 moved as one body. The undoped stacks' and crystalline oxides' values were calculated beforehand in the DFT code, with the same PAW files. A threshold shift is the vacuum step of a blank, which is the same stack with a layer of HfO₂, less this stack's.", "check_against_measurements": "This method missed its check: for six elements, differences between mean shifts were 0.32 V off, where 0.25 was allowed and predicting no change gives 0.44. That supports a large change's direction, and not its size. The other quantities are unchecked. No measured shift was compared for Lu.", "limits": "There is no silicon channel, gate metal or fixed charge, and the layer was put at the interface by hand. The potentials have no explicit long-range electrostatics. PET-MAD's energies favour large dipoles more than r²SCAN's do, so it probably exaggerates differences between layers. The slab's free faces can set its gap. The melt's height is fixed by an assumed volume for each oxide, which the added thickness mostly repeats.", "note": "This is one small glass. Its step scatters from glass to glass by 0.6 to 1.2 V, depending on the layer, so only the mean of many is a prediction. A state's shares are as the DFT code divides it among the atoms, and another division would give other shares.", "zero_of_the_shifts": "The blank only adds HfO₂ to HfO₂, which should shift nothing, yet its vacuum step lies 0.26 ± 0.05 V from that of the stack with no layer, for an unknown cause. So the zero of these shifts is unsure by about that much, and those from the blank were mostly more negative than the measured ones.", "threshold_shift_of_all_cells_V": {"mean": -0.518, "standard_error": 0.065, "cells": 128, "mean_from_the_stack_with_no_layer": -0.254}, "r2SCAN": {"vacuum_step_hafnia_less_silica_eV": -0.77, "slab_gap_eV": 4.141, "highest_filled_state_shares": {"O": 0.87, "Si": 0.0, "Hf": 0.01, "Lu": 0.07, "La": 0.04}, "lowest_empty_state_shares": {"O": 0.44, "Si": 0.08, "Hf": 0.02, "Lu": 0.0, "La": 0.45}, "threshold_shift_V": -0.198, "largest_force_left_eV_per_angstrom": 0.101, "dopants": {"La": {"effective_coordination_number": 4.62, "oxygen_bond_angstrom": 2.393, "share_of_its_oxygens_on_Si": 0.54, "share_of_its_oxygens_on_Hf": 0.46}, "Lu": {"effective_coordination_number": 5.72, "oxygen_bond_angstrom": 2.229, "share_of_its_oxygens_on_Si": 0.38, "share_of_its_oxygens_on_Hf": 0.46}}, "Si_O_Si_bridges": 41, "oxygens_on_one_Si": 14, "O_O_bonds": 0}, "structure_from_the_learned_potentials": {"cell_angstrom": [10.5, 10.5, 30.0], "elements": "O O O Si O O Si O O Si Si Si O O Si Si O Si O Si O Si Si Si O O Si O Si O O O Si Si O O Si O O Si O O Si O O O O O O O O O O Si O Si Si O O Si O O O O O O O O Si O O O O Hf Hf O O O O O O O O Hf Hf O O Hf O O O Hf O O O O Hf Hf O O O O Hf O Hf O O O Hf O Hf Hf O O O O O Hf Hf Hf O O O Hf Hf O O Hf O Hf O O O Hf O Hf O O O O Hf O Hf O Lu La Lu O La O O O O La O La O La O O O O O La", "tags": "01101111001111000100001000001101110101111011110100001100111001111000101021211221222121121211111111222211122221221211122112212211122222112112221111111111111111111111", "positions_angstrom": [[9.99, 1.163, 5.568], [7.112, 1.17, 11.12], [3.444, 5.669, 15.389], [6.334, 0.602, 7.358], [10.439, 8.517, 9.488], [6.011, 8.406, 11.112], [7.185, 2.783, 11.437], [1.75, 0.4, 12.266], [8.33, 4.993, 8.061], [7.31, 4.896, 9.325], [0.199, 1.581, 9.383], [4.644, 8.544, 10.175], [8.384, 9.299, 10.824], [0.731, 2.488, 10.675], [10.016, 8.405, 7.949], [2.273, 7.023, 7.178], [2.165, 5.665, 6.28], [5.708, 6.769, 11.302], [5.89, 4.426, 8.644], [10.462, 2.546, 6.358], [2.137, 4.033, 8.35], [7.879, 7.685, 6.135], [10.304, 5.975, 11.368], [8.198, 4.75, 6.444], [9.816, 9.944, 7.448], [5.176, 10.099, 6.806], [4.969, 8.501, 7.028], [7.59, 0.715, 6.34], [6.281, 2.059, 16.091], [6.681, 6.097, 10.193], [8.616, 7.689, 7.573], [3.632, 3.795, 13.137], [8.902, 4.142, 13.601], [9.465, 8.129, 10.701], [2.608, 6.528, 8.703], [7.854, 3.683, 10.265], [9.007, 10.452, 6.123], [0.036, 7.61, 11.912], [3.542, 4.589, 10.478], [7.903, 0.202, 10.081], [3.38, 2.073, 11.17], [3.49, 7.952, 6.584], [6.658, 7.498, 16.467], [9.09, 6.546, 10.414], [9.273, 0.945, 9.753], [7.843, 2.354, 16.477], [8.546, 9.016, 5.371], [8.082, 2.995, 12.752], [6.987, 0.029, 8.723], [0.841, 7.789, 7.228], [8.214, 6.169, 5.601], [1.482, 3.083, 5.997], [5.703, 5.978, 12.637], [4.007, 3.536, 11.605], [6.249, 7.796, 6.29], [5.566, 3.624, 7.246], [2.352, 5.149, 9.538], [4.098, 7.102, 10.85], [1.512, 0.587, 9.553], [2.477, 4.132, 6.765], [10.492, 2.224, 7.94], [6.239, 0.626, 15.306], [5.623, 3.187, 11.649], [3.679, 9.686, 10.688], [5.529, 3.082, 15.072], [5.664, 2.043, 7.558], [4.088, 3.887, 6.617], [4.992, 8.235, 8.617], [1.931, 1.345, 10.986], [6.736, 4.058, 6.197], [1.085, 5.466, 10.545], [9.41, 3.754, 6.014], [3.538, 0.386, 22.615], [8.924, 0.349, 20.413], [2.125, 5.643, 23.1], [5.477, 2.015, 17.507], [10.134, 9.205, 20.655], [8.746, 2.144, 24.579], [8.748, 9.14, 24.58], [2.365, 3.642, 18.836], [1.01, 0.394, 22.814], [6.261, 3.895, 22.815], [0.688, 9.144, 24.626], [6.642, 5.682, 19.193], [10.042, 0.393, 24.207], [4.77, 1.917, 20.367], [10.234, 3.807, 18.711], [2.126, 9.143, 23.1], [8.015, 8.293, 16.235], [8.747, 5.645, 24.582], [0.924, 1.871, 16.798], [9.122, 3.844, 20.476], [7.624, 2.158, 20.938], [7.59, 9.162, 21.012], [7.718, 3.894, 18.917], [10.054, 0.193, 18.582], [3.524, 3.741, 20.442], [3.546, 7.513, 20.461], [8.789, 7.388, 22.622], [3.496, 9.141, 24.573], [8.79, 0.388, 22.624], [0.688, 2.144, 24.628], [1.004, 9.158, 18.958], [5.367, 7.03, 19.93], [1.525, 0.227, 15.58], [6.262, 0.396, 22.814], [3.536, 3.89, 22.616], [1.008, 3.893, 22.812], [4.789, 7.393, 24.201], [7.689, 5.581, 20.949], [7.378, 9.144, 23.107], [2.124, 2.144, 23.099], [2.609, 7.468, 18.712], [5.936, 2.143, 24.628], [5.234, 4.237, 19.505], [7.286, 0.336, 18.993], [10.132, 2.014, 20.477], [4.789, 0.392, 24.2], [10.042, 3.892, 24.206], [0.924, 2.098, 18.766], [2.297, 2.167, 21.018], [1.011, 7.392, 22.814], [6.263, 7.395, 22.816], [6.359, 2.333, 19.235], [4.789, 3.893, 24.201], [5.936, 5.643, 24.629], [7.806, 7.446, 19.086], [6.42, 8.955, 19.327], [2.693, 5.635, 20.824], [7.376, 2.144, 23.106], [3.494, 2.141, 24.57], [3.496, 5.644, 24.571], [0.689, 5.642, 24.626], [10.042, 7.392, 24.206], [5.68, 8.389, 17.496], [9.224, 7.358, 20.511], [3.538, 7.389, 22.615], [2.267, 9.112, 20.912], [10.47, 7.443, 18.85], [8.787, 3.892, 22.624], [7.377, 5.644, 23.108], [5.936, 9.145, 24.628], [3.413, 0.438, 20.547], [10.241, 5.567, 20.62], [1.119, 5.586, 18.804], [1.905, 3.894, 15.285], [5.424, 5.194, 14.512], [4.688, 9.435, 20.151], [8.633, 10.491, 16.339], [2.843, 9.342, 14.485], [2.826, 1.668, 14.929], [0.736, 5.282, 16.728], [2.22, 0.463, 18.986], [4.53, 1.294, 13.72], [6.853, 5.956, 17.142], [2.322, 8.758, 12.34], [10.054, 3.625, 14.607], [8.992, 4.486, 16.633], [1.554, 9.293, 16.979], [5.64, 7.24, 15.244], [10.277, 10.472, 14.867], [7.835, 4.952, 14.496], [9.775, 5.03, 12.501], [3.45, 7.738, 16.287]]}, "structure_after_r2SCAN": {"cell_angstrom": [10.5, 10.5, 30.0], "elements": "O O O Si O O Si O O Si Si Si O O Si Si O Si O Si O Si Si Si O O Si O Si O O O Si Si O O Si O O Si O O Si O O O O O O O O O O Si O Si Si O O Si O O O O O O O O Si O O O O Hf Hf O O O O O O O O Hf Hf O O Hf O O O Hf O O O O Hf Hf O O O O Hf O Hf O O O Hf O Hf Hf O O O O O Hf Hf Hf O O O Hf Hf O O Hf O Hf O O O Hf O Hf O O O O Hf O Hf O Lu La Lu O La O O O O La O La O La O O O O O La", "tags": "01101111001111000100001000001101110101111011110100001100111001111000101021211221222121121211111111222211122221221211122112212211122222112112221111111111111111111111", "positions_angstrom": [[9.99, 1.163, 5.568], [7.095, 1.12, 11.086], [3.555, 5.314, 15.405], [6.334, 0.602, 7.358], [10.419, 8.497, 9.493], [5.992, 8.342, 11.14], [7.202, 2.73, 11.386], [1.818, 0.394, 12.225], [8.33, 4.993, 8.061], [7.31, 4.896, 9.325], [0.212, 1.541, 9.367], [4.645, 8.51, 10.183], [8.346, 9.242, 10.784], [0.793, 2.438, 10.635], [10.016, 8.405, 7.949], [2.273, 7.023, 7.178], [2.165, 5.665, 6.28], [5.671, 6.705, 11.295], [5.89, 4.426, 8.644], [10.462, 2.546, 6.358], [2.137, 4.033, 8.35], [7.879, 7.685, 6.135], [10.277, 5.914, 11.324], [8.198, 4.75, 6.444], [9.816, 9.944, 7.448], [5.176, 10.099, 6.806], [4.969, 8.501, 7.028], [7.59, 0.715, 6.34], [6.424, 1.717, 15.903], [6.679, 6.101, 10.177], [8.616, 7.689, 7.573], [3.645, 3.593, 13.097], [8.962, 3.996, 13.532], [9.416, 8.063, 10.668], [2.608, 6.528, 8.703], [7.861, 3.655, 10.224], [9.007, 10.452, 6.123], [-0.043, 7.542, 11.891], [3.534, 4.548, 10.494], [7.912, 0.168, 10.066], [3.457, 1.993, 11.0], [3.49, 7.952, 6.584], [6.725, 7.145, 16.391], [9.087, 6.477, 10.334], [9.291, 0.91, 9.763], [8.003, 1.967, 16.231], [8.546, 9.016, 5.371], [8.147, 2.866, 12.67], [6.987, 0.029, 8.723], [0.841, 7.789, 7.228], [8.214, 6.169, 5.601], [1.482, 3.083, 5.997], [5.665, 5.841, 12.581], [4.032, 3.433, 11.557], [6.249, 7.796, 6.29], [5.566, 3.624, 7.246], [2.371, 5.139, 9.542], [4.074, 7.062, 10.822], [1.506, 0.519, 9.494], [2.477, 4.132, 6.765], [10.492, 2.224, 7.94], [6.315, 0.293, 15.109], [5.656, 3.156, 11.595], [3.688, 9.658, 10.687], [5.677, 2.763, 14.905], [5.664, 2.043, 7.558], [4.088, 3.887, 6.617], [4.992, 8.235, 8.617], [1.996, 1.283, 10.906], [6.736, 4.058, 6.197], [1.095, 5.454, 10.536], [9.41, 3.754, 6.014], [3.569, -0.057, 22.526], [8.949, -0.077, 20.317], [2.157, 5.2, 23.011], [5.656, 1.692, 17.336], [10.166, 8.789, 20.563], [8.778, 1.701, 24.491], [8.78, 8.697, 24.492], [2.416, 3.195, 18.743], [1.042, -0.05, 22.726], [6.293, 3.451, 22.726], [0.72, 8.701, 24.538], [6.668, 5.252, 19.094], [10.073, -0.051, 24.118], [4.77, 1.459, 20.201], [10.284, 3.398, 18.648], [2.158, 8.7, 23.012], [8.082, 7.944, 16.167], [8.778, 5.201, 24.493], [0.914, 1.468, 16.719], [9.141, 3.427, 20.389], [7.642, 1.742, 20.845], [7.632, 8.721, 20.931], [7.762, 3.475, 18.796], [10.079, -0.227, 18.491], [3.56, 3.293, 20.347], [3.584, 7.087, 20.372], [8.821, 6.944, 22.534], [3.528, 8.697, 24.484], [8.821, -0.055, 22.535], [0.719, 1.701, 24.539], [1.031, 8.731, 18.867], [5.397, 6.599, 19.826], [1.642, -0.11, 15.535], [6.294, -0.048, 22.726], [3.568, 3.447, 22.528], [1.04, 3.45, 22.723], [4.821, 6.95, 24.113], [7.707, 5.139, 20.856], [7.409, 8.701, 23.019], [2.156, 1.701, 23.011], [2.652, 7.064, 18.623], [5.967, 1.7, 24.54], [5.284, 3.799, 19.45], [7.303, -0.085, 18.919], [10.149, 1.585, 20.393], [4.821, -0.051, 24.112], [10.073, 3.449, 24.117], [0.942, 1.675, 18.695], [2.322, 1.727, 20.932], [1.043, 6.949, 22.725], [6.294, 6.951, 22.728], [6.391, 1.917, 19.14], [4.821, 3.449, 24.112], [5.968, 5.199, 24.54], [7.838, 7.019, 19.009], [6.451, 8.537, 19.264], [2.727, 5.196, 20.718], [7.408, 1.701, 23.018], [3.526, 1.698, 24.482], [3.528, 5.201, 24.483], [0.721, 5.199, 24.538], [10.073, 6.949, 24.117], [5.738, 8.018, 17.423], [9.25, 6.939, 20.428], [3.57, 6.945, 22.527], [2.285, 8.673, 20.823], [10.508, 7.012, 18.779], [8.818, 3.448, 22.535], [7.408, 5.2, 23.02], [5.968, 8.702, 24.539], [3.427, -0.007, 20.461], [10.265, 5.143, 20.557], [1.183, 5.167, 18.769], [2.005, 3.572, 15.236], [5.499, 4.9, 14.423], [4.71, 8.992, 20.083], [8.768, 10.114, 16.163], [2.94, 9.084, 14.372], [2.948, 1.356, 14.935], [0.802, 4.894, 16.688], [2.241, 0.035, 18.899], [4.584, 0.993, 13.606], [6.886, 5.594, 17.048], [2.225, 8.703, 12.275], [10.14, 3.441, 14.478], [9.07, 4.13, 16.564], [1.617, 8.91, 16.887], [5.714, 6.935, 15.157], [10.466, 10.044, 14.702], [7.885, 4.753, 14.454], [9.758, 4.956, 12.442], [3.533, 7.395, 16.224]]}, "run_times": ["melt and quench of 2 cells with the learned potential PET-MAD, 64 runs (164 atoms): 2,238 to 6,788 s each on 4 vCPUs (AMD EPYC, Intel Xeon).", "r²SCAN relaxation, 128 runs (164 atoms): 142 to 1,430 s each on 16 vCPUs (AMD EPYC, Intel Xeon).", "HSE06 single point, 4 runs (164 atoms): 454 to 847 s each on 16 vCPUs (AMD EPYC, Intel Xeon)."]}